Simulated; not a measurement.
{"formula": "La2AgAu4Ga3", "space_group": "P-4m2", "property": "Mössbauer parameters", "of": {"nucleus": "197Au"}, "method": {"name": "r²SCAN", "program": "dft", "known_error": "Those of linear gold(I) were 11 to 38% too small, and those of square-planar gold(III) up to 1.9 mm/s off, most of all where the measured one is near zero."}, "notes": ["Spin–orbit coupling is left out, which can move the gradients at and beside Au. In our tests it moved some heavy elements' by next to nothing, and Bi's in Bi₂Se₃ by over half.", "The line was fitted to shifts from −1.47 to +2.45 mm/s, so one outside that range may be further off."], "values": {"sites": {"Au1": {"isomer_shift_mm_per_s": null, "quadrupole_splitting_mm_per_s": -0.47, "Vzz_1e21_V_per_m2": -4.46, "asymmetry": 0, "Vzz_axis": "along c"}, "Au2": {"isomer_shift_mm_per_s": null, "quadrupole_splitting_mm_per_s": -0.68, "Vzz_1e21_V_per_m2": -6.43, "asymmetry": 0, "Vzz_axis": "along c"}, "Au3": {"isomer_shift_mm_per_s": null, "quadrupole_splitting_mm_per_s": 1.77, "Vzz_1e21_V_per_m2": 16.3, "asymmetry": 0.41, "Vzz_axis": "at right angles to c"}}}, "structure": {"cell": {"a": 4.498, "c": 10.543}, "sites": [["La", "2g", 0, 0.5, 0.2505], ["Ag", "1a", 0, 0, 0], ["Au", "1c", 0.5, 0.5, 0.5], ["Au", "1d", 0, 0, 0.5], ["Au", "2g", 0, 0.5, 0.8616], ["Ga", "1b", 0.5, 0.5, 0], ["Ga", "2g", 0, 0.5, 0.6251]], "relaxed_in": "r²SCAN", "starting_structure": "a calculated one from the Alexandria database"}, "ground_state": {"method": "r²SCAN", "program": "dft", "energy_above_hull_meV_per_atom": 44, "magnetic_order": "none"}, "notes_on_the_results": {"notes": ["The parameters are for atoms at rest. Velocities are for the γ ray of 77.3 keV. The splitting has the sign of eQVzz, for the ground level's tabulated quadrupole moment Q of +547 mb (Stone, IAEA, INDC(NDS)-0833, 2021). A site's number counts its element's sites in the structure's order.", "At Au1 the isomer shift comes out as +3.35 mm/s.", "At Au2 the isomer shift comes out as +3.37 mm/s.", "At Au3 the isomer shift comes out as +4.48 mm/s.", "By Löwdin's projections in the DFT code, Au1's d orbitals hold 9.59 electrons, and dxy + dx²−y² − (dxz + dyz)/2 − dz² is +0.01, with z along the axis of Vzz; Au2's d orbitals hold 9.58 electrons, and dxy + dx²−y² − (dxz + dyz)/2 − dz² is +0.02, with z along the axis of Vzz; Au3's d orbitals hold 9.59 electrons, and dxy + dx²−y² − (dxz + dyz)/2 − dz² is −0.04, with z along the axis of Vzz. These counts move charge from anions to cations, so they compare only between sites with like neighbours, and to about 0.03 electron. A positive imbalance makes Vzz more positive, but uneven p orbitals, which aren't counted, often outweigh it.", "The isomer shift is against a source in Pt, from the density at the nucleus by a straight line that is fitted to the measured shifts of 12 sites. It misses those by nearly a fifth of their range, so the shift isn't given as a value."]}, "run_times": {"this_property": ["r²SCAN single point with electric field gradients (10 atoms, 1,960 k-points): 4.1 min on 4 vCPUs (Intel Xeon).", "r²SCAN single point with electric field gradients on a coarser k-mesh as a check (10 atoms, 864 k-points): 2.9 min on 4 vCPUs (Intel Xeon).", "r²SCAN single point (10 atoms, 432 k-points): 52 s on 4 vCPUs (AMD EPYC).", "Together these used 31 vCPU-minutes."]}}